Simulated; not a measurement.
{"formula": "Tl4Bi2S5", "space_group": "Pnma", "property": "refractive index and optical absorption", "method": {"name": "r²SCAN with spin–orbit coupling, by independent particles, with the shift that would give HSE06's gap without the coupling, and without excitons, local fields or phonons", "program": "dft", "known_error": "In our tests it missed 15 measured gaps of compounds of Tl, Pb or Bi by 0.4 eV on average, mostly too low, and eight refractive indices were 4% too high."}, "notes": ["Each transition is smeared by 0.1 eV, which limits how well an onset is placed.", "The remaining notes are on the crystal's structure and ground state.", "The ground state's band edges weren't searched for again with spin–orbit coupling, so its gap with that may be too wide. The ground state's two gaps alone don't show whether spin–orbit coupling has inverted the bands.", "Without spin–orbit coupling, the gap in r²SCAN+rVV10 of a compound of Pb, Bi or Po can be far wider than the real one, as it is in PbTe and Bi₂Te₃.", "With spin–orbit coupling a gap in r²SCAN+rVV10 is usually too narrow, unless the bands are inverted, so it needn't be nearer the real one than the gap without."], "structure": {"cell": {"a": 16.827, "b": 4.087, "c": 17.404}, "sites": [["Tl", "4c", 0.075, 0.25, 0.0825], ["Tl", "4c", 0.3044, 0.25, 0.0806], ["Tl", "4c", 0.3161, 0.25, 0.4338], ["Tl", "4c", 0.3152, 0.25, 0.7314], ["Bi", "4c", 0.0591, 0.25, 0.4114], ["Bi", "4c", 0.0709, 0.25, 0.7578], ["S", "4c", 0.0474, 0.25, 0.9085], ["S", "4c", 0.0463, 0.25, 0.2573], ["S", "4c", 0.0682, 0.25, 0.5823], ["S", "4c", 0.3169, 0.25, 0.2681], ["S", "4c", 0.3328, 0.25, 0.9013]], "relaxed_in": "r²SCAN+rVV10", "starting_structure": "a measured one from the Crystallography Open Database"}, "values": {"refractive_index_at_long_wavelengths": 3.7, "electronic_permittivity": 13.7, "refractive_index_at_589_nm": 4.38, "refractive_index_at_589_nm_by_polarisation": {"along a": 4.47, "along b": 4.5, "along c": 4.24}, "birefringence_at_long_wavelengths": 0.062, "birefringence_at_589_nm": 0.267, "abbe_number": null, "onset_of_direct_absorption_at_1_per_μm_eV": 1.19, "onset_above_band_gap_eV": 0.1, "onset_of_direct_absorption_at_10_per_μm_eV": 1.69, "direct_absorption_at_589_nm_per_μm": 32, "efficiency_of_an_ideal_solar_cell_0.5_μm_thick_by_direct_absorption_percent": 29.4}, "ground_state": {"method": "r²SCAN+rVV10", "program": "dft", "energy_above_hull_meV_per_atom": 0, "magnetic_order": "none"}, "notes_on_the_results": {"notes": ["Every transition is moved up by 0.22 eV, which without the coupling would make the least direct gap 1.48 eV, as in HSE06. The coupling narrows r²SCAN's least direct gap by 0.32 eV, to 0.94 eV, which the shift makes 1.16 eV. It narrows r²SCAN's band gap by 0.26 eV, and the same change turns the 1.35 eV in HSE06 into 1.09 eV.", "The polarisations' onsets lie close together: their spread, from where one reaches 1 per μm to where all do, is 0.04 eV.", "Up to 8 eV, the mean ε₂, smoothed by 0.1 eV, has a peak of 21 at 3.2 eV.", "Light of 589 nm lies above the direct gap, so the index there is the real part of a complex one, which we haven't tested and which can change fast with the wavelength. The mean index doesn't rise from 656 nm to 486, where it is 4.67 and 4.40, so it has no Abbe number.", "Sunlight (AM1.5G) offers 44.4 mA/cm² above the band gap of 1.09 eV, of which a film 500 nm thick on a mirror, with no reflection at its front, absorbs 40.3 by direct transitions. With only the radiative loss of a perfect absorber with that gap, a film's efficiency would be 29.4%.", "Without the coupling, by the same functional and shift, absorption would reach 1 per μm at 1.70 eV, which is 0.35 eV above its band gap of 1.35 eV; at 589 nm the absorption would be 7.7 per μm and the index 4.52; a film's efficiency would be 22.3%."]}, "run_times": {"this_property": ["r²SCAN single point (44 atoms, 8 k-points): 29 s on 4 vCPUs (AMD EPYC).", "r²SCAN single point (44 atoms, 40 k-points): 20 s on 16 vCPUs (AMD EPYC).", "r²SCAN single point with band energies, 2 runs (44 atoms, 8 k-points): 21 s (bands at 21 k-points) and 39 s (bands at 36 k-points) on 16 vCPUs (AMD EPYC).", "HSE06 single point with band energies (44 atoms, 4 k-points, bands at 6 k-points): 45 s on 32 vCPUs (AMD EPYC).", "r²SCAN+SOC single point with band energies (44 atoms, 8 k-points, with a search for the band edges over many further k-points): 52 s on 16 vCPUs (AMD EPYC).", "r²SCAN+SOC single point with independent-particle optics (44 atoms, 24 k-points, 192-point k-mesh for the optics, 874 bands): 29 min on 16 vCPUs (AMD EPYC).", "r²SCAN single point with independent-particle optics, 2 runs (44 atoms, 437 bands): 56 s (16 k-points, 4-point k-mesh for the optics, k·p interpolation between the k-points) and 2.5 min (24 k-points, 192-point k-mesh for the optics) on 16 vCPUs (AMD EPYC).", "Together these used 9.6 vCPU-hours."]}}